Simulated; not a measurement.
{"formula": "TmPtGe2", "space_group": "Immm", "property": "orbital make-up of the electronic states", "method": {"name": "r²SCAN, with Löwdin's projections of the states", "program": "our DFT code", "known_error": "In our tests on 61 crystals, our DFT code and VASP agreed within 0.05 eV on a centre and 1 point on a share nine times in ten, but another choice of orbitals often changes a share by 10 to 60% of itself, and typically moves a centre by 0.1 eV, or by 0.3 for an early metal's d and 0.7 for a metal's p."}, "notes": ["Our DFT code projects the states on free atoms' orbitals, made orthogonal by Löwdin's method, and our own script averages over energy, so counts and shares are approximate.", "A shell's centre is the mean energy of the middle 80% of its filled states, over all its element's atoms, and its marks are the means around their 10% and 90% points. Its count includes its share of the bonds, so a formally empty shell has one too.", "Energies are from the Fermi level, and states are counted down to −12 eV, or −17 for Tm 5d, Ge 4s and Ge 4p. A shell may have gaps between its marks, so its centre is a mean and needn't be a level. Weight in a distant band can pull a mark far out, and the centre too.", "Densities of states are of both spins, and are converged to about 5%, except beside narrow peaks and in dips. Those at the Fermi level are averaged over about 0.1 eV, so beside a steep edge they take in its tail.", "The rest of the states lies in shells that aren't named, such as most elements' outer s, or in no orbital, as between the atoms. Most metals' empty p shells aren't projected on, so their neighbours' counts and shares take in part of that weight.", "The d shell of Tm is wide enough to take in part of the neighbours' states, so its weight in the filled states and at the Fermi level can be too high.", "These states are calculated without spin–orbit coupling, which would split Pt 5d.", "The remaining notes are on the crystal's structure and ground state.", "Tm is calculated as trivalent, with its 4f electrons held in the core, so their moment and levels are left out. Its PAW file is pslibrary's, regenerated with an added f projector that was set by agreement with VASP.", "The ground state's values with spin–orbit coupling are our DFT code's without it, plus the changes that VASP finds in r²SCAN, since our DFT code can't add it with our PAW files that hold 4f electrons in the core."], "structure": {"cell": {"a": 4.26, "b": 8.65, "c": 16.396}, "sites": [["Tm", "4g", 0, 0.2357, 0], ["Tm", "4i", 0, 0, 0.1996], ["Pt", "8l", 0, 0.2481, 0.3529], ["Ge", "4i", 0, 0, 0.4281], ["Ge", "4j", 0.5, 0, 0.0735], ["Ge", "8l", 0, 0.3497, 0.2029]], "relaxed_in": "r²SCAN", "starting_structure": "a calculated one from the Materials Project"}, "values": {"filled_shells": {"Tm 5d": {"electrons_per_atom": 2.1, "centre_eV": -3.27, "lower_mark_eV": -9.2, "upper_mark_eV": -0.6}, "Pt 5d": {"electrons_per_atom": 8.9, "centre_eV": -4.56, "lower_mark_eV": -6.4, "upper_mark_eV": -2.5}, "Ge 4s": {"electrons_per_atom": 1.4, "centre_eV": -9.38, "lower_mark_eV": -11.7, "upper_mark_eV": -3.4}, "Ge 4p": {"electrons_per_atom": 2.9, "centre_eV": -3.93, "lower_mark_eV": -7.8, "upper_mark_eV": -1.1}}, "states_at_the_fermi_level_per_eV_per_atom": 0.26, "mean_states_per_eV_per_atom_in_ranges_from_the_fermi_level": {"−1.5 to 0 eV": 0.35, "−0.3 to 0 eV": 0.25, "0 to 0.3 eV": 0.27, "0 to 1.5 eV": 0.3}, "shares_at_the_fermi_level_percent": {"Ge 4p": 37, "Tm 5d": 35, "Pt 5d": 14, "Ge 4s": 6, "the rest": 9}, "states_at_the_fermi_level_per_eV_per_atom_of_its_element": {"Tm 5d": 0.37, "Pt 5d": 0.14, "Ge 4s": 0.03, "Ge 4p": 0.19}}, "ground_state": {"method": "r²SCAN", "program": "our DFT code", "energy_above_hull_meV_per_atom": 38, "magnetic_order_without_4f_moments": "none"}, "notes_on_the_results": {"notes": ["Within 1.5 eV of the Fermi level the density of states, per eV and atom and averaged over about 0.1 eV, is highest (0.58) at −1.45 eV. Within 1.5 eV of the Fermi level it is lowest (0.22) at +0.55 eV."]}, "run_times": {"this_property": ["Our DFT code, r²SCAN single point with density of states (16 atoms, 9×9×9 k-mesh, 16×16×16 k-mesh for the density of states): 3.0 min on 16 vCPUs (AMD EPYC)."]}}